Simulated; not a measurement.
{"step": "Rh(EtCp)(cod)* + H* → Rh(cod)* + EtCpH*", "covered_by": "H*, 20 in the cell, or 11.2 a nm²", "abbreviations": {"EtCpH": "1-ethylcyclopentadiene, C7H10", "EtCp": "ethylcyclopentadienyl, C7H9", "cod": "1,5-cyclooctadiene, C8H12"}, "face": "Rh(211)", "about": "Part of a network of reactions for the thermal atomic layer deposition of Rh on itself. The slab was cut from the crystal at rev-vdW-DF2's lattice (a = 3.811 Å), and is 8.4 Å thick, with its lowest 50% of atoms held. It has (111) terraces three atoms wide, between (100) steps. In rev-vdW-DF2's tests of this slab with Cl, CO and an adatom, a finer k-mesh than the energies' moved an energy of adsorption by up to 0.02 eV (1.3%), a wider cell (where the site was the same) by 0.006 eV (0.4%), and more held layers by 0.03 eV (1.7%), where the percentages are of those energies' mean size. The clean slab has no moment in rev-vdW-DF2, but r²SCAN+rVV10 has a magnetic state that is 2 meV an atom lower, which isn't used.", "method": "Plane-wave PAW DFT in our DFT code. rev-vdW-DF2 made the structures and vibrations, from starts that learned potentials proposed, and r²SCAN+rVV10, optB88-vdW and RPBE are single points on those structures. optB88-vdW is close kin to rev-vdW-DF2, so their agreement shows little. RPBE has no dispersion, so it binds large fragments too weakly, to the slab and to each other. A star marks what is adsorbed. Energies are electronic, with no zero-point energy unless they say so. PET-MAD ran with D3 dispersion. The slab is Rh120, with its lowest 60 atoms held, in a cell of 1.78 nm² by 27.5 Å, with a dipole correction. Its k-mesh is 2×2 shifted for structures and 2×2 shifted for energies, which are extrapolated from a Gaussian smearing of 0.2 eV. Each energy had a search for lower electronic states. rev-vdW-DF2's also tested for a magnet, and the other methods have spin only where it found one. In a bond or a structure the slab's atoms are marked (s) and the layer's (l), and z is from the slab's highest atom under the layer alone. Atoms count as bonded within 1.22 times the sum of their covalent radii plus 0.1 Å, and hollows of different stacking aren't told apart. Wavenumbers are with the slab held still, so by the reduced mass the stretch of a bond to one of its atoms is too low, by up to about half where that atom is much the lighter. The layer is held still too, so the stretch of a heavy atom's bond to one of its light atoms can be several times too low. The layer's copies are spectators, and whatever the equation names is added to them. Every structure has that same count, which stay whole on the slab but are arranged anew, and its energy is taken against the layer alone, as its own search arranged it, which needn't be the lowest way. What is added can squeeze the spectators into the rest of a small cell, which can cost more than on a wide face at this coverage. Only a metal atom that is added, bare or in a complex, may bond to spectators, and not if one of its ligands is their like. Any other bond to one counts as another species, and so as another step. Whether such a layer would form, or last at a process's temperature, isn't tested here. Each reactant and product is at its lowest found, in a cell of its own with the whole layer. But Rh(EtCp)(cod)* was sought by landing the free molecule, so a lower form may lie behind a barrier. A path may pass through such a form, and the values still count from the given one.", "the_layer_alone_in_rev-vdW-DF2": {"copies_by_their_bonds": {"H to 2 Rh": 10, "H to 3 Rh": 10}}, "search": "The learned potential PET-MAD began 64 scans, and refined the lowest. A further search put DFT's top on the clean face among the spectators. DFT tried only the lowest few paths, and a lower one may exist. Moves between sites, of the spectators too, are taken to be faster than the step.", "known_errors": ["Against 15 barriers of small molecules on Ru, Rh, Ir and NiAl, derived from measurements (three are those of functionals that match molecular beams, one of them RPBE), the mean absolute error was 0.41 eV (46% of the mean size) in rev-vdW-DF2, 0.50 (55%) in r²SCAN+rVV10, 0.35 (39%) in optB88-vdW and 0.16 (18%) in RPBE. On average rev-vdW-DF2 put the 7 from the gas 0.56 eV (77%) too low, the 5 splittings on the surface 0.29 eV (31%) too low and the 3 recombinations 0.28 eV (22%) too high. In rev-vdW-DF2, 29 differences between them of over 0.2 eV (0.87 on average) were 58% off, and 86% had the right sign. So rev-vdW-DF2 missed our pass mark (0.2 eV and 25%, with differences under 50% off and 85% right in sign). RPBE met it. Trends between faces are barely tested. No measured case had a halogen, a precursor or a large ligand, or was on Mo or a silicide.", "In all 26 whole reactions that were checked against tabulated enthalpies (of metal halides, carbonyls and RuO₄), all four methods put the way from the gaseous precursor to the film too far uphill, by a mean 1.6 to 1.9 eV a molecule (47% to 57% of the mean size). Their spread doesn't show this error, and how it's shared among the steps is unknown.", "That check is of clean faces. Among spectators only two values were checked, water's binding among O on Ru and CO's barrier to burning among O on Rh (with 0.44 of a layer, against the measured 0.5), and the mean absolute error was 0.18 eV (20% of the mean size) in rev-vdW-DF2, 0.33 (37%) in r²SCAN+rVV10, 0.18 (21%) in optB88-vdW and 0.27 (30%) in RPBE. These are too few for a pass.", "A lower arrangement may exist. A fragment that is no step's reactant has seldom had such a start.", "Of 161 random states and tops on covered faces, a search twice as long from another seed found one lower by over 0.1 eV for 29 (18%), by 1.12 eV at most, and only a higher one for 25. It found one for 1 of the 2 that had none.", "In 14 random cases with no spin in the narrower cells, VASP's r²SCAN+rVV10 gave the saddles' heights over their two ends within 0.008 eV of this program's on average (1.0% of their mean size), and 0.04 eV at worst."], "outcome": "On the lowest proposed path DFT couldn't converge this step's saddle, so the barrier is only an estimate, which may be too high or too low. The top is no stationary point: DFT relaxed it with its reacting coordinates held where PET-MAD's path was highest, and with springs on any other bond within the adsorbate that was about to part. ", "top_above_the_reactants_eV": {"clean": {"rev-vdW-DF2": 1.08, "r²SCAN+rVV10": 1.16, "optB88-vdW": 1.1, "RPBE": 1.04}}, "in_rev-vdW-DF2": {"apart": {"Rh(EtCp)(cod)*": "Rh to 2 Rh; C to 1 Rh (×4); Rh to a spectator's H", "H*": "H to 2 Rh"}, "at_the_top": {"bonds_to_the_slab_Å": {"Rh1–Rh(s)": [2.59, 2.69, 3.05], "C9–Rh(s)": [2.3], "C10–Rh(s)": [2.31], "C12–Rh(s)": [2.13], "H38–Rh(s)": [1.74, 1.76]}, "own_bonds_Å": {"C2–C6": 1.54, "C6–C9": 1.51, "C9–C10": 1.45, "C10–C12": 1.48, "C12–C14": 1.45, "C9–C16": 1.44, "C14–C16": 1.39, "Rh1–C18": 2.17, "Rh1–C20": 2.17, "C18–C20": 1.41, "C20–C22": 1.51, "C22–C25": 1.54, "Rh1–C28": 2.19, "C25–C28": 1.52, "Rh1–C30": 2.16, "C28–C30": 1.41, "C30–C32": 1.51, "C18–C35": 1.52, "C32–C35": 1.54}, "bader_charge_e": 0.27, "bader_charges_e": {"Rh1": 0.31, "C2": 0.03, "C6": 0.06, "C9": -0.06, "C10": -0.1, "C12": -0.1, "C14": -0.05, "C16": -0.03, "C18": -0.08, "C20": -0.07, "C22": 0.05, "C25": 0.04, "C28": -0.08, "C30": -0.09, "C32": 0.04, "C35": 0.05}, "work_function_eV": {"the_layer_alone": 5.7, "with_it": 4.43}, "wavenumbers_cm-1": "120i 31 48 60 65 69 91 102 108 120 124 140 171 202 218 225 257 263 301 310 321 328 358 364 402 414 418 463 487 541 595 602 634 666 672 739 756 768 770 783 805 813 815 837 851 869 870 877 930 941 953 954 958 968 999 1002 1017 1027 1045 1054 1064 1072 1122 1153 1164 1168 1190 1194 1208 1220 1241 1257 1272 1280 1294 1296 1312 1315 1326 1346 1350 1355 1384 1388 1423 1426 1432 1436 1442 1451 1456 1461 1467 2662 2894 2897 2930 2935 2941 2945 2961 2970 2974 2990 3004 3004 3007 3014 3016 3028 3043 3045 3121 3187", "to_the_nearest_spectators_Å": ["Rh1–H(l) 1.96", "H7–H(l) 2.16", "H11–H(l) 2.30"]}}, "notes": ["Some of the clean face's values are from a cell of another width."], "doubts": ["Some of these results are doubtful; see the notes after them."], "notes_on_the_results": {"doubts": ["Rh(EtCp)(cod)* has a ring that lies on the surface, and holds its Rh by only one carbon, so it's well on the way to splitting.", "Rh(EtCp)(cod)* on the clean face has a ring that lies on the slab, and holds its Rh by only one carbon, so it's well on the way to splitting.", "In rev-vdW-DF2 1 of 5 starts of Rh(EtCp)(cod)* on the clean face didn't stay as they were. The lowest of those became Rh(cod)* + (EtCp)*, 1.08 eV below the given state, which may be short-lived.", "On the clean face, past the top the new bond has formed, but the products are still joined. DFT didn't follow the rest of the way, so the barrier may be too low."]}, "run_times": ["a search for a fragment's layers with the learned potential PET-MAD (162 atoms): 3,652 s on 16 vCPUs (AMD EPYC).", "anneals by molecular dynamics, and relaxations with a learned potential, and not DFT (140 atoms): 106 s on one shared H100.", "relaxations with a learned potential, and not DFT (140 atoms): 1 s on one shared H100.", "rev-vdW-DF2 relaxation of a slab in our DFT code, 4 runs (140 atoms): 114 to 231 s each on 16 vCPUs (AMD EPYC).", "rev-vdW-DF2 single point on a slab in our DFT code, with a search for lower electronic states, 4 runs (140 to 178 atoms): 77 to 1,601 s each on 16 vCPUs (AMD EPYC, Intel Xeon).", "a search for a fragment's poses with the learned potential PET-MAD (157 atoms): 3,440 s on 16 vCPUs (AMD EPYC).", "a search for a step's saddles with the learned potential PET-MAD, 3 runs (158 to 178 atoms): 863 to 10,628 s each on 16 vCPUs (AMD EPYC, Intel Xeon).", "a search for a fragment's poses among spectators with the learned potential PET-MAD (177 atoms): 1,913 s on 16 vCPUs (Intel Xeon).", "rev-vdW-DF2 search for a saddle and its ends in our DFT code, with the learned potential PET-MAD choosing the steps (178 atoms): 37,320 s on 16 vCPUs (Intel Xeon).", "r²SCAN+rVV10 single point on a slab in our DFT code, with a search for lower electronic states, 2 runs (140 to 178 atoms): 224 to 422 s each on 16 vCPUs (AMD EPYC, Intel Xeon).", "optB88-vdW single point on a slab in our DFT code, with a search for lower electronic states, 2 runs (140 to 178 atoms): 86 to 173 s each on 16 vCPUs (AMD EPYC, Intel Xeon).", "RPBE single point on a slab in our DFT code, with a search for lower electronic states, 2 runs (140 to 178 atoms): 63 to 136 s each on 16 vCPUs (AMD EPYC, Intel Xeon).", "rev-vdW-DF2 force constants of an adsorbate by finite differences in our DFT code, 7 runs (178 atoms): 2,372 to 3,265 s each on 16 vCPUs (Intel Xeon)."]}